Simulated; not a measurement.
{"formula": "Sn3S4", "space_group": "C2/m", "property": "Bader charges", "method": {"name": "r²SCAN+rVV10, with Bader's analysis of the density", "program": "our DFT code", "known_error": "In our tests on over 100 crystals, our DFT code's and VASP's mean charges of an element differed by 0.01 e in the median, and by about 0.3 e at most, in perchlorates, where our DFT code's match a calculation with all the electrons."}, "notes": ["Sites are numbered by element in the order of the structure's list, and are given only where an element's atoms differ by 0.05 e or more.", "A Bader charge is not an oxidation state: in a salt it's usually smaller, and in an alloy it also counts how the atoms share the space.", "Our own script averages the atoms' charges, and gives any maximum of the density on a bond between two like atoms of a non-metal or metalloid to those atoms.", "The values leave out spin–orbit coupling."], "caution": "The crystal's structure or ground state is in some doubt; see the notes after the results.", "structure": {"cell": {"a": 15.052, "b": 3.766, "c": 6.293, "beta": 108.37}, "sites": [["Sn", "2a", 0, 0, 0], ["Sn", "4i", 0.2588, 0, 0.2745], ["S", "4i", 0.1462, 0, 0.8425], ["S", "4i", 0.4189, 0, 0.7339]], "relaxed_in": "r²SCAN+rVV10", "starting_structure": "a calculated one from the Alexandria database"}, "values": {"mean_charges_e": {"Sn": 1.25, "S": -0.94}, "charges_of_unlike_sites_e": {"Sn1": 1.63, "Sn2": 1.06, "S1": -0.97, "S2": -0.9}, "mean_basin_volumes_Å3": {"Sn": 19.3, "S": 27.8}}, "ground_state": {"method": "r²SCAN+rVV10", "program": "our DFT code", "energy_above_hull_meV_per_atom": 90, "magnetic_order": "none"}, "notes_on_the_results": {"notes": ["The remaining notes are on the crystal's structure and ground state.", "In r²SCAN+rVV10, a gap as narrow as this crystal's is often half the real one, or less."]}, "run_times": {"this_property": ["Our DFT code, r²SCAN+rVV10 single point with Bader charges (7 atoms, 225 k-points): 27 s on 4 vCPUs (Intel Xeon)."]}}